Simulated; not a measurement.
{"formula": "ScB3O6", "space_group": "C2", "property": "band gap", "method": {"name": "HSE06, without phonons or spin–orbit coupling, but for the values that name the coupling", "program": "dft"}, "notes": ["Coordinates of k are in the reciprocal axes of the conventional cell."], "values": {"band_gap_eV": 6.21, "gap_type": "indirect", "valence_top_at": "zone-boundary point k = (1, 0, 0)", "conduction_bottom_at": "Γ", "least_direct_gap_eV": 6.52, "least_direct_gap_at": "zone-boundary point k = (1, 0, 0)", "band_gap_with_spin_orbit_eV": 6.21}, "structure": {"cell": {"a": 6.078, "b": 5.854, "c": 6.479, "beta": 94.95}, "sites": [["Sc", "2a", 0, 0, 0], ["B", "2b", 0, 0.8787, 0.5], ["B", "4c", 0.2181, 0.1877, 0.7052], ["O", "4c", 0.0531, 0.0212, 0.6874], ["O", "4c", 0.1869, 0.7414, 0.4657], ["O", "4c", 0.2458, 0.7659, 0.0943]], "relaxed_in": "r²SCAN", "starting_structure": "a calculated one, made by putting other elements into a structure from the Materials Project or the Crystallography Open Database and relaxing it with the learned potential PET-OMat"}, "ground_state": {"method": "r²SCAN", "program": "dft", "energy_above_hull_meV_per_atom": 42, "band_gap_eV": 4.8, "magnetic_order": "none"}, "notes_on_the_results": {"notes": ["Spin–orbit coupling doesn't change the gap in r²SCAN on this structure, and so is taken not to change HSE06's."], "on_the_method": {"known_error": "In our tests on 19 crystals other than halides to which it gave over 6 eV, HSE06 missed the measured gap, mostly an edge of absorption, by 0.65 eV on average, and was usually too narrow."}}, "run_times": {"this_property": ["HSE06 single point with band energies (10 atoms, 48 k-points, bands at 4 k-points): 16 s on 16 vCPUs (AMD EPYC).", "r²SCAN+SOC single point with band energies (10 atoms, 96 k-points, with a search for the band edges over many further k-points): 14 s on 16 vCPUs (AMD EPYC).", "Together these used 8.0 vCPU-minutes.", "Of these, the runs added for a study of the band edges with spin–orbit coupling (methods run: r²SCAN+SOC) used 3.7 vCPU-minutes.", "A calculation may also rest on runs that weren't added for it."]}}